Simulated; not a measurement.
{"formula": "AgCo(SO4)2", "space_group": "P-1", "property": "surface energy and band edges", "of": {"face": "(1 0 -1)", "terminations": ["O, with Ag at 0.36 Å and SO at 1.32 Å beneath it as cut", "O, with SO at 1.32 Å beneath it as cut"]}, "method": {"name": "r²SCAN+U (U = 2.3 eV on Co) on a slab", "program": "dft"}, "notes": ["The cut isn't flat, but goes round some atoms.", "The cut breaks 17.1 Ag–O (2.74 to 3.01 Å) and 5.7 Co–O (1.96 Å) bonds per nm², for the two new faces together.", "The slab's two sides differ, so its energy and stress are their means, and any pair of numbers is in the order of the terminations.", "In the slab's middle, the orbitals that have a U started from the crystal's own filling. Near its faces they went on from a thinner slab's, which had started from that too. The free atoms were slightly shaken. The outer ions' other fillings weren't searched, and one may lie lower.", "The slab is bare and stoichiometric. A learned potential (PET-OMat) chose its cut and starting positions, from which r²SCAN+U relaxed it, with its middle held.", "The remaining notes are on the crystal's structure and ground state.", "The crystal's structure is within 0.1 Å of space group R-3.", "In our tests on oxides, the gap in r²SCAN with a U missed measured ones by 0.5 eV on average, and was about as often too wide as too narrow.", "r²SCAN+U can choose the wrong magnetic order, or give one to a crystal that really has none.", "With a U, an order of the d orbitals can distort a crystal far more than it really does."], "caution": "Some of these results are doubtful; see the notes after them.", "structure": {"cell": {"a": 4.674, "b": 4.717, "c": 7.769, "alpha": 90.38, "beta": 107.23, "gamma": 119.66}, "sites": [["Ag", "1a", 0, 0, 0], ["Co", "1g", 0, 0.5, 0.5], ["S", "2i", 0.4884, 0.2404, 0.7324], ["O", "2i", 0.1567, 0.2408, 0.6627], ["O", "2i", 0.2464, 0.4955, 0.3357], ["O", "2i", 0.3793, 0.6929, 0.068], ["O", "2i", 0.4261, 0.9133, 0.663]], "relaxed_in": "r²SCAN+U (U = 2.3 eV on Co)", "starting_structure": "a calculated one from the Alexandria database", "slab": {"atoms": 72, "thickness_A": 23.9, "surface_cell": {"a": 4.72, "b": 7.79, "gamma": 72.3}}}, "values": {"mean_surface_energy_J_per_m2": null, "ionisation_energy_eV": null, "electron_affinity_eV": null}, "ground_state": {"method": "r²SCAN+U", "program": "dft", "energy_above_hull_meV_per_atom": 46, "magnetic_order": "antiferromagnetic", "kind_of_order_is_decided_in_this_method": false}, "notes_on_the_results": {"notes": ["Those differ slightly, which adds to the error of any difference between the runs, and can by itself fail a check.", "The slab, or the cell that it's set against, may not have kept the crystal's state of spins and orbitals, since the slab has under a quarter of that cell's gap. So its figures are unreliable, and none is given as a value.", "The remaining notes are on the crystal's structure and ground state.", "The crystal's relaxation began in space group R-3 with 12 atoms in the primitive cell, and didn't keep that symmetry.", "Another structure of this formula, one built by analogy with a form of AgRhS₂O₈, in space group C2/m, lies 43 meV per atom below the crystal."], "on_the_method": {"known_error": "None applies, since it gives no value."}}, "run_times": {"this_property": ["The learned potential PET-OMat, first guess at the structure, which DFT may not use (24 atoms): 16 s on 4 vCPUs (AMD EPYC).", "The learned potential PET-OMat, screening and relaxations of candidate slabs, 6 runs: from 9 s (at most 96 atoms) to 17 min (at most 96 atoms, 12 faces) on 16 vCPUs, summing to 42 min.", "r²SCAN+U single point, 12 runs (spin-polarised): from 17 s (24 atoms, 108 k-points) to 13 min (72 atoms, 84 k-points, cell with vacuum) on 16 vCPUs, summing to 48 min.", "r²SCAN+U single point, 2 runs (spin-polarised, cell with vacuum): 14 min (72 atoms, 84 k-points) and 33 min (288 atoms, 6 k-points) on 32 vCPUs (AMD EPYC).", "r²SCAN+U relaxation in a fixed cell, 10 runs (spin-polarised): from 2.7 min (48 atoms, 15 k-points, cell with vacuum, 14 steps) to 36 min (120 atoms, 9 k-points, cell with vacuum, 13 steps) on 16 vCPUs, summing to 2.4 h.", "r²SCAN+U single point with band energies, 4 runs (spin-polarised): from 12 s (24 atoms, 72 k-points, bands at 1 k-point) to 12 min (144 atoms, 12 k-points, bands at 17 k-points, cell with vacuum) on 16 vCPUs, summing to 17 min.", "r²SCAN+U relaxation in a fixed cell, with its SCF unconverged (72 atoms, 9 k-points, spin-polarised, cell with vacuum): 12 min on 16 vCPUs (AMD EPYC).", "r²SCAN+U relaxation in a fixed cell (72 atoms, 9 k-points, spin-polarised, cell with vacuum, 24 steps): 3.8 h on 32 vCPUs (AMD EPYC).", "r²SCAN+U single point, out of memory (288 atoms, 18 k-points, spin-polarised, cell with vacuum): 15 s on 32 vCPUs (Intel Xeon).", "HSE06 single point with band energies (24 atoms, 30 k-points, bands at 4 k-points, spin-polarised): 87 s on 16 vCPUs (AMD EPYC).", "Together these used 217 vCPU-hours.", "These runs were for 4 cuts of its faces together."]}}